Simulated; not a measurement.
{"formula": "RbTlMn2Br8", "space_group": "P-3", "property": "magnetic ground state among collinear orders", "method": {"name": "r²SCAN+U+rVV10 (U = 1.7 eV on Mn)", "program": "dft", "known_error": "On oxides and halides with a U in our tests, it told rightly whether a magnet has a net moment or is an antiferromagnet in 158 of 184, missed measured ordered moments by 0.3 μB on average, and gave an order to 10 of 11 that really have none. Its competing phases and elements may have used any of our builds. Put on one zero, their energies agreed within 0.13 meV per atom in nine of ten, but about one magnetic run in fifty ended in another state."}, "notes": ["The moments are spins alone, and a site's is that within a sphere whose radius is about 0.4 of its atom's shortest bond.", "A label such as Br1 counts that element's sites, in the structure's order.", "The values with spin–orbit coupling rest on a further run, with no atom moved and the spins started along c. All the others leave it out.", "In our tests on five chlorides and bromides, the gap in r²SCAN with a U was up to 1.5 eV too narrow."], "caution": "Some of these results are doubtful; see the notes after them.", "values": {"magnetic_order": "antiferromagnetic", "kind_of_order_is_decided_in_this_method": true, "net_moment_μB_per_formula_unit": 0.0, "site_moments_μB": {"Mn": [4.35, -4.35], "Br1": [0.03, -0.03]}, "with_spin_orbit": {"sizes_of_spin_moments_μB": {"Mn": 4.35}}, "without_it_on_the_same_k_points": {"sizes_of_spin_moments_μB": {"Mn": 4.35}}, "list_of_orders": [{"order": "the ground state's order (spins opposed in 2/3 of the Mn–Mn pairs at 6.15 Å and 1/3 at 6.25 Å)", "energy_meV_per_magnetic_atom": -4.7}, {"order": "spins opposed in 2/3 of the Mn–Mn pairs at 6.15 Å and 2/3 at 6.25 Å", "energy_meV_per_magnetic_atom": -4.2}, {"order": "spins opposed in 1/3 of the Mn–Mn pairs at 6.15 Å and 1/3 at 6.25 Å", "energy_meV_per_magnetic_atom": -3.1}, {"order": "spins opposed in 1/3 of the Mn–Mn pairs at 6.15 Å and 2/3 at 6.25 Å", "energy_meV_per_magnetic_atom": -2.7}, {"order": "spins opposed in all of the Mn–Mn pairs at 6.15 Å and none at 6.25 Å", "energy_meV_per_magnetic_atom": -2.7}, {"order": "parallel spins", "energy_meV_per_magnetic_atom": 0}]}, "structure": {"cell": {"a": 6.78, "c": 9.615}, "sites": [["Rb", "1a", 0, 0, 0], ["Tl", "1b", 0, 0, 0.5], ["Mn", "2d", "1/3", "2/3", 0.253], ["Br", "2d", "1/3", "2/3", 0.0001], ["Br", "6g", -0.0289, 0.3112, 0.3276]], "relaxed_in": "r²SCAN+U+rVV10 (U = 1.7 eV on Mn)", "starting_structure": "a calculated one from the Alexandria database"}, "ground_state": {"method": "r²SCAN+U+rVV10", "program": "dft", "energy_above_hull_meV_per_atom": 73}, "notes_on_the_results": {"notes": ["By their coarse meshes of k-points, the list's energies can be several meV off.", "Spins are opposed in 2/3 of the Mn–Mn pairs at 6.16 Å and in 1/3 at 6.24 Å. With its spins parallel, the net moment is 10.00 μB per formula unit, which counts the spin outside the spheres too.", "This is the lowest state found from eight collinear starts. The list's distances and energies, per Mn, are from rougher runs with fewer k-points, on the structure relaxed from parallel spins. With the two compared states relaxed and with the full k-points, this state lies 4.7 meV per Mn below parallel spins. The list leaves out further states, from −2.0 up."]}}